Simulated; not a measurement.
{"formula": "Sn(BF4)2", "space_group": "C2/m", "property": "relaxed structure and formation energy", "method": {"name": "r²SCAN+rVV10", "program": "dft", "known_error": "On layered crystals in our tests, it missed measured formation enthalpies by 0.08 eV per atom and volumes by 1.9% on average; but in 131 F-rich crystals, r²SCAN+rVV10, mostly without a U, made every volume smaller than the measured one, by 6% on average. Its competing phases and elements may have used one too. Put on one zero, their energies agreed within 0.13 meV per atom in nine of ten, but about one magnetic run in fifty ended in another state."}, "notes": ["The values with spin–orbit coupling rest on a further run, with no atom moved. All the others leave it out.", "The hull is built from a list of measured and predicted phases of these elements, in the same method. Most of those were relaxed by a learned potential and then loosely by DFT, which in a few left the potential's cell as it was.", "A label such as F1 counts that element's sites, in the structure's order.", "Our list of phases has no other structure of this formula, so none was compared.", "The gap of a halide in r²SCAN+rVV10 is typically 25 to 35% too narrow, by our tests."], "caution": "Some of these results are doubtful; see the notes after them.", "structure": {"cell": {"a": 9.381, "b": 4.92, "c": 6.024, "beta": 113.25}, "sites": [["Sn", "2a", 0, 0, 0], ["B", "4i", 0.2057, 0, 0.6922], ["F", "4i", 0.1634, 0, 0.4424], ["F", "4i", 0.3686, 0, 0.8103], ["F", "8j", 0.1459, 0.2293, 0.7634]], "relaxed_in": "r²SCAN+rVV10", "before_relaxation": {"source": "a calculated one from the Alexandria database", "space_group": "C2/m", "cell": {"a": 9.724, "b": 5.269, "c": 5.945, "beta": 111.3}, "sites": [["Sn", "2a", 0, 0, 0], ["B", "4i", 0.2051, 0, 0.691], ["F", "4i", 0.1655, 0, 0.4367], ["F", "4i", 0.3601, 0, 0.8053], ["F", "8j", 0.1438, 0.2163, 0.7637]]}}, "values": {"formation_energy_eV_per_atom": -2.913, "energy_above_hull_meV_per_atom": 0, "cohesive_energy_eV_per_atom": 5.02, "band_gap_eV": 5.33, "gap_is_direct": false, "least_direct_gap_eV": 5.69, "density_g_per_cm3": 3.8, "volume_Å3_per_atom": 11.61, "magnetic_order": "none", "formation_energy_with_spin_orbit_eV_per_atom": -2.909, "band_gap_with_spin_orbit_eV": 5.26, "least_direct_gap_with_spin_orbit_eV": 5.61, "dimensions_of_bonding": 3, "is_polar": false, "nearest_neighbours_Å": {"B–F": 1.4, "Sn–F": 2.5}, "neighbours": {"Sn": "10 F (2 at 2.50, 4 at 2.59 and 4 at 2.79 Å) [4 more F at 3.33 Å]", "B": "4 F (3 at 1.40 and 1 at 1.41 Å)", "F1": "1 B at 1.40 Å and 1 Sn at 2.50 Å (B–F–Sn 161°)", "F2": "1 B at 1.41 Å and 2 Sn at 2.79 Å", "F3": "1 B at 1.40 Å and 1 Sn at 2.59 Å (B–F–Sn 100°)"}, "lowest_mixture_of_other_formulas": [{"formula": "Sn(BF4)F", "space_group": "P-1", "share_of_atoms": 0.636, "formation_energy_eV_per_atom": -2.834, "structure_is_from": "our own calculations"}, {"formula": "BF3", "space_group": "P2_1/c", "share_of_atoms": 0.364, "formation_energy_eV_per_atom": -3.015, "structure_is_from": "the Materials Project"}], "energy_above_that_mixture_meV_per_atom": -13}, "notes_on_the_results": {"notes": ["A learned potential took the relaxation's first steps, and DFT finished it. Its relaxation looked for no distortion of lower symmetry, except any that an order of spins or orbitals brings. A separate calculation of its harmonic phonons, in the same method, gave an imaginary mode. That may mean that the crystal would distort at 0 K. These values are for the structure as given.", "Through its 10 F, Sn shares edges with 2 Sn and 2 B, and corners with 6 B. Through its 4 F, B shares an edge with 1 Sn, and corners with 3 Sn.", "The formation energy is relative to grey Sn, α-rhombohedral B and F₂ molecules.", "No moments survive from a start with parallel spins.", "The band gap is indirect, from a point near k = (0.01, 0.52, −0.5) to the zone-boundary point k = (1, 0, 0). The least direct gap lies at the zone-boundary point k = (1, 0, 0). Here k is in the reciprocal axes of the conventional cell."]}, "run_times": {"relaxation_and_ground_state": ["The learned potential PET-MAD, first guess at the structure, which DFT may not use (11 atoms): 15 s on 4 vCPUs (AMD EPYC).", "r²SCAN+rVV10 single point, 2 runs (11 atoms): 4 s (48 k-points) and 10 s (72 k-points, spin-polarised) on 4 vCPUs (AMD EPYC).", "r²SCAN+rVV10 relaxation, 2 runs (11 atoms): 8 s (72 k-points, 8 steps) and 9 s (360 k-points, 2 steps) on 16 vCPUs (AMD EPYC).", "r²SCAN+rVV10 single point with band energies (11 atoms, 72 k-points, bands at 155 k-points): 9 s on 16 vCPUs (AMD EPYC).", "r²SCAN+rVV10 single point with band energies, 2 runs (11 atoms, 72 k-points): 7 s (bands at 15 k-points) and 8 s (bands at 27 k-points) on 4 vCPUs (AMD EPYC).", "r²SCAN+rVV10+SOC single point with band energies (11 atoms, 48 k-points, bands at 13 k-points): 6 s on 16 vCPUs (AMD EPYC).", "Together these used 11 vCPU-minutes."]}}